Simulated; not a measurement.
{"material": "amorphous Ta₆₁Hf₂₆Y₁₃ oxide", "family": "amorphous high-κ oxides", "design": {"base": "Ta", "second": "Hf", "second_percent": 26, "third": "Y", "third_percent": 13, "fourth": null, "fourth_percent": 0, "nitrogen": 0}, "nominal_atomic_percent": {"Hf": 8.02, "O": 69.14, "Ta": 18.83, "Y": 4.01}, "method": "One cell of this glass, which learned potentials quenched from the melt and DFT then relaxed. One cell's values scatter about the glass's. Springs kept the hot anions from pairing. So fast a quench leaves more disorder than a real glass has, and the composition may really crystallise or unmix. VASP then calculated the cells in r²SCAN+rVV10 at one k-point, without spin. A cell counts as relaxed if no force is over 0.15 eV/Å. A learned potential proposes how the ions follow a strain or a field, and directions in which it slides are pinned. That can leave one cell's modulus a fifth too high. The moduli are Voigt's averages, an upper bound. Neighbours are counted within 1.32 times the cation's usual distance to its three nearest anions, and their means are over the cations. The mean bond length averages each kind of bond's median. The formation energy is from the elements' crystals and molecules, whose runs had their own cutoff and k-meshes, with no correction. The electrons' responses are plain r²SCAN's. The spectrum is of independent electrons on a finer mesh, with the empty bands raised by HSE06's shift. Tauc's line is fitted where α is 30,000 to 200,000 per cm, and no gap is given where it ends well below the cells' lowest transitions. The index is at 633 nm, from ε∞ in a finite field, with that spectrum's dispersion.", "check_against_measurements": {"summary": "Against measurements on dense films and bulk glasses of oxides and oxynitrides, this method's mean error, and its root-mean-square error in a change, were: density 1% low and 5% (45 cases); Young's modulus 18% low and 21% (29 cases); index 1% high and 3% (34 cases); dielectric constant κ 3% low and 37% (76 cases); Tauc gap 13% low and 23% (31 cases, and 1 with no value). Over amorphous materials of all sorts, they were 1% high and 2% for 50 bond lengths, and 1% high and 13% for 53 coordination numbers. No formation energy or thermal conductivity was compared.", "properties": {"density": {"bar": "met", "least_change_taken_as_resolved": "12%"}, "Young's modulus": {"bar": "missed, with an error in a change of 21% (23% among films), against a bar of 11% and 64% for predicting no change", "least_change_taken_as_resolved": "26%"}, "refractive index": {"bar": "missed, with an error in a change of 4.1% among films, against a bar of 3.5% and 19% for predicting no change", "least_change_taken_as_resolved": "7%"}, "dielectric constant κ": {"bar": "missed, with an error in a change of 37% (45% among films), against a bar of 15% and 90% for predicting no change", "least_change_taken_as_resolved": "57%"}, "Tauc gap": {"bar": "missed, with an error in a change of 23%, against a bar of 9% and 39% for predicting no change", "least_change_taken_as_resolved": "26%"}, "mean bond length": {"bar": "missed, with an error in a change of 2.7% among films, against a bar of 2% and 22% for predicting no change", "least_change_taken_as_resolved": "4%"}, "mean coordination number": {"bar": "missed, with an error in a change of 13% (15% among films), against a bar of 10% and 69% for predicting no change", "least_change_taken_as_resolved": "17%"}}}, "atoms_in_the_cell": {"Hf": 8, "O": 67, "Ta": 18, "Y": 4}, "density_g_per_cm3": 7.606, "youngs_modulus_gpa": 99.39, "mean_coordination": 5.967, "mean_bond_length_angstrom": 2.062, "formation_energy_ev_per_atom": -3.293, "static_dielectric_constant": 16.519, "refractive_index": 2.046, "tauc_gap_ev": 4.775, "bulk_modulus_gpa": 77.698, "shear_modulus_gpa": 38.619, "electronic_dielectric_constant": 4.036, "hse06_gap_between_levels_at_gamma_ev": 4.62, "failures": [], "structure_from_the_learned_potential": {"cubic_cell_side_angstrom": 11.071, "positions_angstrom": {"Hf": [[6.128, 10.284, 9.169], [3.493, 10.828, 1.868], [6.053, 6.474, 9.932], [3.047, 9.283, 5.41], [5.966, 8.427, 6.603], [0.523, 0.295, 10.646], [7.974, 5.89, 1.468], [8.897, 9.652, 0.733]], "O": [[9.882, 5.383, 0.848], [3.285, 1.392, 3.22], [5.696, 6.328, 6.414], [6.59, 10.771, 4.668], [2.885, 9.136, 0.95], [3.057, 6.147, 5.052], [3.997, 5.838, 10.194], [4.728, 0.91, 8.523], [11.067, 10.106, 1.45], [2.612, 9.81, 3.405], [0.707, 5.298, 4.928], [2.121, 5.628, 7.752], [10.043, 9.224, 4.014], [1.604, 10.41, 9.165], [7.319, 2.909, 6.382], [5.856, 2.123, 2.924], [9.007, 3.066, 10.227], [8.102, 1.611, 4.137], [10.743, 6.669, 6.776], [1.371, 8.191, 4.813], [7.037, 6.887, 3.014], [1.817, 6.281, 0.607], [4.803, 3.767, 7.638], [9.135, 7.676, 1.685], [2.446, 0.816, 0.517], [6.622, 2.271, 0.313], [4.764, 8.409, 4.92], [5.801, 4.166, 4.882], [8.017, 5.181, 5.805], [7.123, 5.096, 8.558], [4.255, 9.588, 7.201], [5.963, 7.979, 8.63], [7.844, 9.595, 2.619], [9.709, 1.129, 7.152], [2.495, 0.154, 5.798], [4.434, 4.318, 2.845], [10.238, 4.062, 7.462], [0.191, 6.104, 9.812], [6.21, 5.07, 0.603], [6.968, 10.015, 7.374], [2.712, 3.188, 4.827], [4.833, 1.744, 5.714], [4.0, 2.946, 0.605], [2.516, 7.731, 9.732], [5.392, 7.674, 0.343], [7.328, 9.73, 10.632], [9.557, 6.551, 4.149], [7.322, 0.948, 9.065], [9.652, 3.778, 4.472], [7.609, 8.217, 5.396], [7.534, 4.169, 2.626], [0.288, 1.994, 0.665], [7.959, 6.478, 10.566], [0.63, 0.313, 3.616], [4.307, 9.806, 9.91], [5.426, 10.801, 1.973], [2.134, 2.294, 7.514], [8.26, 0.602, 1.393], [0.319, 1.677, 9.209], [0.638, 7.584, 2.308], [9.613, 0.055, 10.444], [2.233, 8.264, 7.101], [3.713, 6.871, 2.406], [10.326, 8.451, 10.711], [1.883, 3.885, 10.184], [0.393, 2.212, 5.581], [1.695, 3.78, 2.18]], "Ta": [[4.403, 2.85, 4.139], [1.728, 1.389, 4.644], [8.449, 8.083, 3.783], [6.387, 4.604, 6.9], [9.948, 5.391, 5.603], [11.067, 2.311, 7.492], [7.845, 3.44, 4.388], [3.966, 2.081, 7.383], [2.969, 9.28, 8.745], [3.571, 7.452, 0.632], [1.581, 6.645, 6.163], [10.899, 6.997, 0.602], [0.593, 9.434, 3.125], [6.951, 0.268, 2.975], [1.965, 2.797, 0.683], [5.602, 3.431, 1.348], [8.213, 1.472, 10.614], [2.099, 5.676, 9.625]], "Y": [[5.117, 6.3, 4.108], [9.326, 5.006, 9.438], [7.716, 0.754, 6.421], [1.909, 5.719, 3.073]]}}, "structure_relaxed_by_dft": {"cubic_cell_side_angstrom": 11.009, "positions_angstrom": {"Hf": [[6.01, 10.254, 9.019], [3.447, 10.825, 1.823], [6.035, 6.426, 9.86], [3.079, 9.299, 5.388], [5.962, 8.321, 6.552], [0.474, 0.365, 10.623], [7.959, 5.801, 1.434], [8.805, 9.597, 0.682]], "O": [[9.855, 5.318, 0.802], [3.112, 1.578, 3.106], [5.642, 6.238, 6.396], [6.731, 10.511, 4.651], [2.828, 9.108, 1.043], [3.067, 6.083, 5.006], [3.971, 5.85, 10.159], [4.637, 0.819, 8.284], [11.0, 10.151, 1.512], [2.554, 10.039, 3.477], [0.737, 5.279, 4.922], [2.149, 5.615, 7.715], [9.954, 9.095, 4.045], [1.544, 10.424, 9.126], [7.387, 2.898, 6.358], [5.827, 2.026, 2.863], [8.798, 3.034, 10.224], [8.051, 1.564, 4.1], [10.704, 6.705, 6.685], [1.471, 8.152, 4.685], [6.982, 6.797, 2.942], [1.786, 6.304, 0.602], [4.771, 3.583, 7.457], [9.083, 7.605, 1.617], [2.417, 0.874, 0.472], [6.412, 2.085, 0.259], [4.727, 8.363, 4.879], [5.846, 4.122, 4.836], [7.986, 5.164, 5.771], [7.04, 5.027, 8.547], [4.261, 9.496, 7.187], [5.911, 7.946, 8.592], [7.795, 9.462, 2.538], [9.746, 1.106, 6.99], [2.661, 0.318, 5.867], [4.495, 4.262, 2.832], [10.179, 4.083, 7.403], [0.162, 6.131, 9.71], [6.24, 4.976, 0.516], [6.978, 9.888, 7.31], [2.99, 2.967, 5.242], [5.112, 1.579, 5.538], [3.93, 3.015, 0.6], [2.468, 7.732, 9.684], [5.42, 7.636, 0.361], [7.214, 9.85, 10.552], [9.508, 6.434, 4.015], [7.242, 0.965, 8.863], [9.651, 3.743, 4.449], [7.595, 7.981, 5.394], [7.501, 4.078, 2.572], [0.254, 2.018, 0.788], [7.953, 6.48, 10.479], [0.395, 0.25, 3.907], [4.232, 9.759, 9.916], [5.349, 10.665, 2.072], [2.077, 2.244, 7.663], [8.196, 0.578, 1.408], [0.157, 1.782, 9.233], [0.583, 7.615, 2.26], [9.52, 0.069, 10.382], [2.174, 8.296, 7.027], [3.714, 6.82, 2.357], [10.311, 8.514, 10.633], [1.781, 3.913, 10.221], [0.563, 2.378, 5.545], [1.678, 3.841, 2.307]], "Ta": [[4.498, 2.783, 4.146], [1.715, 1.357, 4.575], [8.38, 7.978, 3.742], [6.341, 4.5, 6.874], [9.896, 5.374, 5.578], [0.021, 2.33, 7.455], [7.851, 3.402, 4.363], [3.824, 1.939, 7.092], [2.906, 9.284, 8.7], [3.588, 7.46, 0.602], [1.611, 6.606, 6.143], [10.807, 7.002, 0.552], [0.554, 9.404, 3.168], [6.945, 0.202, 2.968], [1.921, 2.844, 0.795], [5.573, 3.387, 1.321], [8.047, 1.397, 10.507], [2.062, 5.667, 9.602]], "Y": [[5.097, 6.236, 4.066], [9.257, 4.936, 9.401], [7.685, 0.715, 6.373], [1.827, 5.843, 3.05]]}}, "run_times": ["melt and quench on the learned potential PET-MAD-S 1.6 (with VASP's single points, to correct its pressure), 6 runs (97 to 104 atoms): 7,367 to 9,428 s each on 4 vCPUs (AMD EPYC).", "r²SCAN+rVV10 relaxation in VASP, 6 runs (97 to 104 atoms): 425 to 2,237 s each on 16 vCPUs (AMD EPYC, Intel Xeon).", "r²SCAN response to a field in VASP, 4 runs (97 to 104 atoms): 1,638 to 2,885 s each on 16 vCPUs (AMD EPYC, Intel Xeon).", "r²SCAN+rVV10 force constants in VASP, 4 runs (97 to 104 atoms): 706 to 813 s each on 16 vCPUs (AMD EPYC, Intel Xeon).", "r²SCAN+rVV10 elastic constants in VASP, 6 runs (97 to 104 atoms): 984 to 1,618 s each on 16 vCPUs (AMD EPYC, Intel Xeon).", "HSE06 levels in VASP, 4 runs (97 to 104 atoms): 262 to 575 s each on 16 vCPUs (AMD EPYC, Intel Xeon).", "r²SCAN optical spectrum in VASP, 4 runs (97 to 104 atoms): 498 to 1,029 s each on 16 vCPUs (AMD EPYC, Intel Xeon)."]}